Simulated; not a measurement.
{"formula": "AgP15", "space_group": "P-1", "property": "point defect", "of": {"defect": "As on P's site", "site": ["P", "2i", 0.3667, 0.5488, 0.6286]}, "method": {"name": "r²SCAN+rVV10 supercell at one k-point, searched from several starting structures in PBEsol, corrected for its size, and set against HSE06's band edges", "program": "VASP 6.6.1, with our DFT code for the band edges and the permittivity, and pydefect 0.10.1 for the correction", "known_error": "This sort of defect wasn't checked systematically, but donors' levels deeper than 0.1 eV were 0.4 eV from measured ones on average, and anion vacancies' 0.6 eV; formation energies were 0.5 eV off for Schottky and Frenkel pairs, nearly all in halides, and a like calculation of neutral oxygen vacancies was 0.8 eV off."}, "notes": ["The remaining notes are on the crystal's structure and ground state.", "The gap in r²SCAN+rVV10 is typically 20 to 30% too narrow, by our tests."], "caution": "Some of these results are doubtful; see the notes after them.", "values": {"host_band_gap_eV": 1.65, "stable_charges": [0], "transition_levels": [], "formation_energy_with_fermi_level_at_valence_band_top_eV": {"+1": 0.2, "0": 0.03}, "formation_energy_with_fermi_level_in_mid_gap_eV": 0.03, "growth_for_these_energies": {"favours_the_defect": "most", "chemical_potentials_from_elements_at_0_K_eV": {"As": 0.0, "P": 0.0}, "in_equilibrium_with": ["the phases into which the crystal would decompose, in its place", "elemental As", "solid Ag₃P₁₁ from the Materials Project"]}}, "structure": {"cell": {"a": 6.986, "b": 8.995, "c": 11.19, "alpha": 100.17, "beta": 99.12, "gamma": 106.04}, "sites": [["Ag", "2i", 0.1678, 0.2754, 0.5006], ["P", "2i", 0.0398, 0.8372, 0.3475], ["P", "2i", 0.0568, 0.4525, 0.2275], ["P", "2i", 0.1099, 0.2362, 0.8538], ["P", "2i", 0.1206, 0.6519, 0.6434], ["P", "2i", 0.1682, 0.8271, 0.0722], ["P", "2i", 0.1813, 0.4949, 0.9027], ["P", "2i", 0.1966, 0.0773, 0.1479], ["P", "2i", 0.2446, 0.6856, 0.3464], ["P", "2i", 0.2684, 0.0797, 0.3506], ["P", "2i", 0.2797, 0.8825, 0.7758], ["P", "2i", 0.3667, 0.5488, 0.6286], ["P", "2i", 0.4111, 0.7758, 0.21], ["P", "2i", 0.459, 0.5674, 0.8262], ["P", "2i", 0.449, 0.9979, 0.651], ["P", "2i", 0.4857, 0.177, 0.095]], "relaxed_in": "r²SCAN+rVV10", "starting_structure": "a calculated one from the Materials Project"}, "ground_state": {"method": "r²SCAN+rVV10", "program": "our DFT code", "energy_above_hull_meV_per_atom": 6, "magnetic_order": "none"}, "notes_on_the_results": {"notes": ["Charges from +2 to −2 were calculated, in a supercell of 64 atoms whose images lie 9.7 Å apart. There, at one k-point, VASP relaxed 15 defect structures with PBEsol, and then, with r²SCAN+rVV10, the best at each charge that the defect held. A relaxation stops, often at its first step in the second functional, once it is predicted to gain under 4 meV more in the first or 8 meV in the second, and that gain is counted. One that runs out of steps may have up to 50 meV left. The size correction (after Kumagai and Oba) uses a static permittivity of 8.7 to 13.1 by axis. Of three sites it is on the one that is lowest at a charge of 0, by 0.06 and 0.22 eV in PBEsol. Its other charges were started only there, and on another site its levels may differ. Of the 15 sites that P has, only three were calculated.", "Aligned by the mean electrostatic potential, HSE06's valence-band top lies 0.28 eV below r²SCAN+rVV10's, and its conduction-band bottom 0.21 eV above r²SCAN+rVV10's, whose gap is 1.16 eV with the supercell's settings. Unless it is said below, a deep level stays put while those edges move, so its depth changes by that edge's shift.", "The defect is neutral at every Fermi level, with no level in the gap. No positive state was found to be stable in the gap (though the crossing (+1/0) lies only 0.18 eV inside the valence band).", "At a charge of 0, it has 2 P at 2.31 Å and 1 Ag at 2.61 Å, where P had 2 P at 2.17 Å and 1 Ag at 2.50 Å.", "These energies put the crystal 6 meV per atom above its competing phases, which is within the functional's error, so the chemical potentials are those at which those phases coexist.", "At a charge of +1, where it isn't stable, the last carriers may be the band's own, which only so small a cell holds near the defect. An electron that might trap itself beside it wasn't sought. Only the nearest neighbours are listed, so longer bonds may be left out."]}, "run_times": {"this_property": ["Our DFT code, r²SCAN single point (32 atoms, 18 k-points): 18 s on 4 vCPUs (Intel Xeon 6975P-C).", "Our DFT code, r²SCAN single point (32 atoms, 72 k-points): 4 s on one H100 GPU.", "Our DFT code, r²SCAN single point with band energies, 3 runs (32 atoms, 18 k-points): from 4 s (bands at 30 k-points) to 5 s (bands at 82 k-points) on one H100 GPU, summing to 14 s.", "Our DFT code, r²SCAN single point with band energies (32 atoms, 18 k-points, bands at 15 k-points): 47 s on 4 vCPUs (Intel Xeon 6975P-C).", "Our DFT code, r²SCAN single point with band energies, 2 runs (32 atoms): 8 s (18 k-points, bands at 15 k-points) and 19 s (30 k-points, bands at 4 k-points) on 16 vCPUs.", "Our DFT code, HSE06 single point with band energies (32 atoms, 18 k-points, bands at 4 k-points): 8.5 min on 32 vCPUs (Intel Xeon).", "Our DFT code, r²SCAN DFPT Γ-point phonons, permittivity and Born charges with their ground state (32 atoms, 48 k-points, 480-point k-mesh for the field's response in a reduced basis): 62 min on 32 vCPUs (AMD EPYC).", "pydefect, finite-size charge corrections, 14 runs: 2 to 3 s each on 4 vCPUs (Intel Xeon), summing to 37 s.", "Its runs, timed or not, include those on the perfect crystal, and any on an element, but not those behind its hull of competing phases."]}}